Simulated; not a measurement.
{"formula": "YAgTeSe", "space_group": "Cmm2", "property": "spin–orbit splittings at the band edges", "method": {"name": "r²SCAN with spin–orbit coupling", "program": "dft", "known_error": "In our tests on 11 semiconductors with no atom heavier than tellurium, r²SCAN's split-off energies were typically 5% under the measured ones (in Carrier and Wei, arXiv:cond-mat/0403409), while its gaps are usually too narrow, and its spin splittings have had only one test against measurement (Sakano et al., arXiv:1205.3005)."}, "notes": ["The bands, and so the gap, were made self-consistent with spin–orbit coupling, with no atom moved.", "The remaining notes are on the crystal's structure and ground state.", "r²SCAN+rVV10 puts Cu's and Ag's filled d levels too high, so such a compound's gap is typically 0.6 to 1.1 eV too narrow, and can close."], "structure": {"cell": {"a": 9.398, "b": 10.317, "c": 4.388}, "sites": [["Ag", "4c", 0.25, 0.25, 0], ["Y", "2a", 0, 0, 0.1556], ["Y", "2b", 0, 0.5, 0.7437], ["Te", "4e", 0, 0.2069, 0.6622], ["Se", "4d", 0.3002, 0, 0.2307]], "relaxed_in": "r²SCAN+rVV10", "starting_structure": "a calculated one from the Open Quantum Materials Database"}, "values": {"r²SCAN_gap_without_the_coupling_eV": 0.97, "r²SCAN_gap_with_the_coupling_eV": 0.97, "valence_top_at": "Γ", "conduction_bottom_at": "Γ", "valence_spin_splitting_meV": 0, "valence_spin_splitting_coefficient_α_eV_Å": 0.13, "conduction_spin_splitting_meV": 0, "conduction_spin_splitting_coefficient_α_eV_Å": "under 0.05"}, "ground_state": {"method": "r²SCAN+rVV10", "program": "dft", "energy_above_hull_meV_per_atom": 48, "magnetic_order": "none"}, "notes_on_the_results": {"notes": ["Without the coupling, neither edge is a threefold level that lies clear of the other bands, so no split-off energy is given.", "Spins at the valence edge: the band's two branches lie within 1 meV of each other. Near Γ they part by 2αk, with a linear coefficient α of 0.13 eV Å along [0 1 0] and next to nothing across it. The spins keep mostly to one axis, along [1 0 0]. Their component along it makes up 92% of their squared length, with each direction of k weighted by its splitting squared. Rashba's pattern makes up 23% of the spins' squared length, with the same weights.", "Spins at the conduction edge: the band's two branches lie within 1 meV of each other. Near Γ they have no splitting that is linear in k, or one with a coefficient under 0.05 eV Å. The fit gives about 0.015, which is too small to be resolved here."]}, "run_times": {"this_property": ["r²SCAN single point, 2 runs (8 atoms): 7 s (48 k-points) and 14 s (168 k-points) on 4 vCPUs (AMD EPYC).", "r²SCAN single point with band energies (8 atoms, 120 k-points, bands at 121 k-points): 13 s on 16 vCPUs (AMD EPYC).", "r²SCAN single point with band energies (8 atoms, 120 k-points, bands at 4 k-points): 8 s on 4 vCPUs (AMD EPYC).", "r²SCAN+SOC single point with band energies (8 atoms, 72 k-points, with a search for the band edges over many further k-points): 63 s on 16 vCPUs (Intel Xeon).", "Together these used 22 vCPU-minutes."]}}